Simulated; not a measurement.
{"film": "amorphous In–Ga–Zn oxide (In:Ga:Zn = 2:1:3)", "defect": "one added H", "method": "Plane-wave PAW DFT in VASP 6.6.1, with the potentials In_d, Ga_d_GW, Zn, O and H, at 450 eV, in a periodic amorphous cell of about 72 metal atoms, made self-consistent at the one k-point (¼, ¼, ¼). Each run begins with a rough one in PBEsol, which in a charged cell gives a BRMIX warning, as it starts from neutral atoms. Every run is a single point at a structure that r²SCAN relaxed in our DFT code, in a cell that a learned potential had quenched. A defect's structure is a minimum from a search about one site. It needn't be the lowest there, nor its charge the stable one. The cell has one defect for about 100 O, and a uniform background cancels any charge. Its O are matched to the perfect film's by the least movement, which also names any vacant site, and a distance from the defect is from the nearest of that site and its H. r²SCAN and LAK are meta-GGAs, and HSE06 is a screened hybrid. A quadrupole coupling, as NMR sees it, is C_Q = eQV_zz/h, where V_zz is the largest principal value in size of the electric field gradient at the nucleus, with the atoms at rest and no spin. η is that tensor's asymmetry, from 0 to 1, and near 1 the sign of C_Q means little. Q is 2.85783 for ²H, −25.58 for ¹⁷O, 772 for ¹¹⁵In, 107 for ⁷¹Ga and 122 for ⁶⁷Zn, in mb (Pyykkö, Mol. Phys. 116, 1328, 2018), the last good to 8%. The cores are frozen, so their polarisation is left out. The atoms described are any H, any hydroxyl's O, the nearest metal to any H on metal and, where electrons are trapped, the nearby metal or pair of metals whose spheres gain most s electrons in r²SCAN. Beside an H, those must also match the metals that hold the electrons in our DFT code. If that leaves no O or no metal, the most changed one is added, which is that within 4 Å whose 1s level the defect moves most, up or down. In, Ga and Zn count as bonded to O within 2.65, 2.35 and 2.5 Å, and to H within 2.45, 2.2 and 2.25, and H to O within 1.3.", "film's_making": "The film is modelled by 7 cubic, periodic and stoichiometric cells of 162 atoms, with no surface and no hydrogen of their own. A learned potential cooled each from a melt, at 10 K/ps from 1,900 to 700 K, at no pressure. 3 more of this film's cells were dropped for beginning to crystallise. r²SCAN relaxed the cells to zero pressure, though a cube keeps a shear stress of about 1 GPa, and aged them: it put a vacancy (neutral, and +2) or a proton at each O, or a hydride beside each metal atom, relaxed, undid that and relaxed again, and kept any form that was over 0.04 eV lower with no O–O or metal–metal bond. A wider search can still find lower ones. A sputtered or ALD film isn't made so, and its structure may differ.", "known_errors": "Against PySCF's r²SCAN with all electrons in 11 small molecules, the gradients at In, Ga and Zn were on average 10 to 12% too small with the usual potentials, and 2 to 4% with semicore ones, which free the next s and p shells. With either they were about 4% too small at O, and 3% too large at H. In four cells of amorphous InGaZnO₄, semicore potentials raised In's by 10%, Ga's by 9% and Zn's by 4%. No value here is corrected for that. In five defects' cells with the usual potentials, a cutoff of 600 eV or four k-points moved an element's in r²SCAN by under 1% on average. No larger cell was tried, and no second code has repeated a film.", "lab_check": "Against seven measured couplings of Zn, Ga and O in crystalline oxides and hydroxides, r²SCAN's median miss was 20%, which misses our bar of 15%, LAK's 20% and HSE06's 18%. r²SCAN's were 20 to 26% too small at three Ga, 43% at the one Zn, and up to 17% too large at three O. With semicore potentials, which we tried afterwards, its median miss was 18%. We found none at In or H, or in a film.", "series": "Quadrupole couplings: added H atoms in amorphous In–Ga–Zn oxide (In:Ga:Zn = 2:1:3)", "cell": {"name": "cell 1, site 112", "atoms_with_no_defect": "In24 Ga12 Zn36 O90", "side_Å": 12.56, "film's_density_g/cm³": 6.06}, "charge": "−1", "hydrogen_is": "H on metal", "atoms_within_4_Å_of_the_defect_or_described_below,_by_their_numbers_in_this_cell,_xyz_in_Å": "H 162: 0.00 0.00 0.00; In 9: 1.30 0.43 -1.05; O 151: 0.28 1.28 1.91; O 103: -1.31 -0.76 -1.89; Ga 34: 1.63 0.05 2.05; Zn 70: -2.67 -0.28 -0.45; O 112: 2.69 -0.34 0.52; Ga 33: -0.67 -2.39 -1.36; O 98: 1.18 -2.15 -1.45; Zn 60: -1.36 0.58 2.70; O 108: -2.65 -0.36 1.57; O 136: 0.33 1.44 -2.81; O 101: -0.95 -3.07 0.36; O 130: 1.46 -1.79 2.37; Zn 64: -1.47 2.12 -2.16; O 134: 2.07 2.52 -0.86; In 3: 2.18 -2.57 0.41; O 75: -2.87 1.60 -0.98; O 158: 2.77 0.10 -2.53; Zn 45: 0.98 2.96 2.44; Zn 67: -0.23 -2.07 3.41", "about_this_form": ["This form came from a search for H on metal, which usually isn't the lowest at this charge: in r²SCAN a hydroxyl beside a metal–metal bond is often lower.", "The film doesn't go back once this defect is undone, so its changes include a lasting rearrangement."], "nuclei": [{"nucleus": "²H of atom 162", "is": "an H on metal", "neighbours_(and_how_many_O_each_metal_has)": "In at 1.73 Å (5 O); nearest O at 2.32 and 2.42 Å", "C_Q_MHz": {"r²SCAN": 0.059, "LAK": 0.061, "HSE06": 0.06}, "η": {"r²SCAN": 0.1, "LAK": 0.11, "HSE06": 0.1}}, {"nucleus": "¹⁷O of atom 98", "is": "the most changed O within 4 Å", "neighbours_(and_how_many_O_each_metal_has)": "Ga at 1.87 Å (4 O), In at 2.15 Å (6 O), In at 2.19 Å (5 O), In at 2.62 Å (5 O)", "from_the_defect_Å": 2.85, "in_the_perfect_film": "Ga at 1.87 Å (4 O), In at 2.12 Å (6 O), In at 2.15 Å (5 O)", "moved_from_there_Å": 0.11, "in_the_perfect_film_in_r²SCAN": {"C_Q_MHz": 4.2, "η": 0.27}, "C_Q_MHz": {"r²SCAN": 3.86, "LAK": 3.71, "HSE06": 4.0}, "η": {"r²SCAN": 0.17, "LAK": 0.19, "HSE06": 0.16}}, {"nucleus": "¹¹⁵In of atom 9", "is": "the nearest metal to an H on metal", "neighbours": "O at 2.11, 2.23, 2.24, 2.25 and 2.62 Å; H at 1.73 Å; nearest metal Ga at 3.12 Å", "from_the_defect_Å": 1.73, "in_the_perfect_film": "O at 2.14, 2.14, 2.20, 2.22 and 2.28 Å; nearest metal Ga at 3.13 Å", "moved_from_there_Å": 0.21, "in_the_perfect_film_in_r²SCAN": {"C_Q_MHz": 223, "η": 0.43}, "C_Q_MHz": {"r²SCAN": -470, "LAK": -466, "HSE06": -494}, "η": {"r²SCAN": 0.39, "LAK": 0.38, "HSE06": 0.38}}], "other_atoms_within_4_Å": {"columns": "the atom (and its neighbours), its distance from the defect in Å, C_Q in MHz in the perfect film in r²SCAN, the same here in r²SCAN, LAK and HSE06, and η here in r²SCAN", "rows": ["O 151 (GaZn2) 2.32 -1.99 5.43 5.24 5.57 0.28", "O 103 (GaZn2, was InGaZn) 2.42 4.73 4.41 4.26 4.47 0.66", "Ga 34 (4 O, was 5 O) 2.62 18.6 17.4 17.4 18.1 0.71", "Zn 70 (5 O) 2.73 -19.2 25.0 25.6 25.3 0.43", "O 112 (In2GaZn) 2.76 -2.44 1.65 1.60 1.68 0.89", "Ga 33 (4 O) 2.83 -19.6 16.5 16.4 16.9 0.66", "Zn 60 (4 O) 3.08 23.6 28.9 29.6 29.2 0.13", "O 108 (In2Zn2) 3.10 -1.48 2.44 2.26 2.55 0.88", "O 136 (In2GaZn) 3.18 -2.70 -2.48 -2.29 -2.63 0.80", "O 101 (InGa2) 3.24 3.89 4.65 4.40 4.79 0.77", "O 130 (InGaZn2) 3.31 1.31 -1.02 -1.00 -1.02 0.57", "Zn 64 (4 O) 3.36 21.4 -21.6 -22.0 -22.4 0.95", "O 134 (In2GaZn) 3.38 1.64 1.28 1.17 1.41 0.84", "In 3 (6 O) 3.40 226 192 189 202 0.85", "O 75 (InZn3) 3.43 -1.58 -1.57 1.54 -1.56 0.96", "O 158 (In2Ga) 3.75 -5.09 -5.03 -4.83 -5.21 0.68", "Zn 45 (4 O) 3.95 18.4 24.3 24.8 24.8 0.74", "Zn 67 (4 O) 4.00 13.1 6.5 6.7 6.8 0.88"]}, "run_times": ["r²SCAN ground state, with core levels and field gradients, in VASP, 2 runs (162 to 163 atoms): 591 to 709 s each on 16 vCPUs (AMD EPYC, Intel Xeon).", "LAK ground state, with core levels and field gradients, in VASP (163 atoms): 682 s on 16 vCPUs (AMD EPYC).", "HSE06 ground state, with core levels and field gradients, in VASP (163 atoms): 3,118 s on 16 vCPUs (Intel Xeon)."]}